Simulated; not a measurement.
{"formula": "Y6Sn5", "space_group": "Ibam", "property": "relaxed structure and formation energy", "method": {"name": "r²SCAN", "program": "dft", "known_error": "On alloys and other crystals with few anions or none in our tests, it missed measured formation enthalpies by 0.05 eV per atom and volumes by 1.5% on average. Its competing phases and elements may have used any of our builds. Put on one zero, their energies agreed within 0.13 meV per atom in nine of ten, but about one magnetic run in fifty ended in another state."}, "notes": ["A learned potential took the relaxation's first steps, and DFT finished it. No distortion of lower symmetry was looked for, except any that an order of spins or orbitals brings, so the crystal may be unstable against one.", "The values with spin–orbit coupling rest on a further run, with no atom moved. All the others leave it out.", "The hull is built from a list of measured and predicted phases of these elements, in the same method. Most of those were relaxed by a learned potential and then loosely by DFT, which in a few left the potential's cell as it was.", "In our tests the cohesive energies of 22 transition metals missed by 0.4 eV per atom on average, and a compound carries its elements' errors in proportion.", "The states at the Fermi level are averaged over about 0.1 eV.", "A label such as Y1 counts that element's sites, in the structure's order.", "The formation energy is relative to hcp Y (ferromagnetic in r²SCAN, unlike the real metal; the moments lower that metal by about 40 meV per Y atom) and grey Sn.", "Our list of phases has no other structure of this formula, so none was compared.", "r²SCAN puts grey tin, the reference for Sn, about 0.1 eV per atom too far below white tin, the metal (against the real difference in Mehl et al., arXiv:2010.07168). So a metal's formation energy can be about 0.1 eV too high for each Sn atom, as our fit to measured intermetallics also finds, with a wide scatter. That changes its energy above the hull only where elemental Sn is a competing phase."], "structure": {"cell": {"a": 9.331, "b": 20.279, "c": 6.54}, "sites": [["Y", "8g", 0, 0.3039, 0.25], ["Y", "8j", 0.1158, 0.1398, 0], ["Y", "8j", 0.2331, 0.4424, 0], ["Sn", "4a", 0, 0, 0.25], ["Sn", "8j", 0.0957, 0.5764, 0], ["Sn", "8j", 0.1955, 0.7949, 0]], "relaxed_in": "r²SCAN", "before_relaxation": {"source": "a guess, made by putting other elements into another crystal's structure, and relaxing or resizing it with learned potentials", "space_group": "Ibam", "cell": {"a": 9.347, "b": 20.328, "c": 6.551}, "sites": [["Y", "8g", 0, 0.3042, 0.25], ["Y", "8j", 0.118, 0.139, 0], ["Y", "8j", 0.2343, 0.4428, 0], ["Sn", "4a", 0, 0, 0.25], ["Sn", "8j", 0.0955, 0.5758, 0], ["Sn", "8j", 0.1935, 0.796, 0]]}}, "values": {"formation_energy_eV_per_atom": -0.859, "energy_above_hull_meV_per_atom": 25, "cohesive_energy_eV_per_atom": 4.59, "band_gap_eV": 0.0, "states_at_fermi_level_per_eV_per_atom": 0.58, "unenhanced_sommerfeld_coefficient_mJ_per_K2_per_mol_of_atoms": 1.36, "density_g_per_cm3": 6.05, "volume_Å3_per_atom": 28.13, "magnetic_order": "none", "formation_energy_with_spin_orbit_eV_per_atom": -0.862, "band_gap_with_spin_orbit_eV": 0.0, "states_at_fermi_level_with_spin_orbit_per_eV_per_atom": 0.57, "dimensions_of_bonding": 3, "is_polar": false, "nearest_neighbours_Å": {"Y–Sn": 2.98}, "neighbours": {"Y1": "6 Sn (2 at 3.06, 2 at 3.16 and 2 at 3.28 Å) and 6 Y (2 at 3.27, 2 at 3.86 and 2 at 3.91 Å)", "Y2": "7 Sn at 2.98 to 3.61 Å and 7 Y at 3.86 to 3.94 Å", "Y3": "7 Sn at 3.00 to 3.53 Å", "Sn1": "8 Y (4 at 3.20 and 4 at 3.45 Å) and 2 Sn at 3.27 Å", "Sn2": "7 Y (5 at 2.98 to 3.09 and 2 at 3.53 Å) and 1 Sn at 3.57 Å", "Sn3": "9 Y at 3.06 to 3.61 Å"}, "lowest_mixture_of_other_formulas": [{"formula": "Y5Sn4", "space_group": "Pnma", "share_of_atoms": 0.818, "formation_energy_eV_per_atom": -0.891, "structure_is_from": "the Materials Project"}, {"formula": "YSn", "space_group": "Cmcm", "share_of_atoms": 0.182, "formation_energy_eV_per_atom": -0.853, "structure_is_by_analogy": true}], "energy_above_that_mixture_meV_per_atom": 25}, "notes_on_the_results": {"notes": ["The relaxed crystal is itself among the listed phases, one built by analogy with a form of Sc₆Sn₅.", "No lower state came from starting with parallel or opposed spins."]}, "run_times": {"relaxation_and_ground_state": ["The learned potential PET-MAD, first guess at the structure, which DFT may not use (22 atoms): 12 s on 4 vCPUs (AMD EPYC).", "r²SCAN single point (22 atoms, 16 k-points, spin-polarised): 27 s on 4 vCPUs (Intel Xeon).", "r²SCAN single point, 14 runs: from 7 s (22 atoms, 72 k-points, light settings) to 35 s (22 atoms, 72 k-points, spin-polarised, light settings) on 16 vCPUs (AMD EPYC), summing to 4.4 min.", "r²SCAN relaxation (22 atoms, 64 k-points, 5 steps): 20 s on 16 vCPUs (AMD EPYC).", "r²SCAN single point with band energies (22 atoms, 72 k-points, bands at 78 k-points): 32 s on 16 vCPUs (AMD EPYC).", "r²SCAN single point with density of states (22 atoms, 48 k-points, 384-point k-mesh for the density of states): 22 s on 16 vCPUs (AMD EPYC).", "r²SCAN+SOC single point with density of states (22 atoms, 48 k-points, 384-point k-mesh for the density of states): 89 s on 16 vCPUs (AMD EPYC).", "Together these used 1.9 vCPU-hours."]}}